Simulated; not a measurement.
{"step": "CH3CC* → CH2CC* + H*", "face": "Ni₂Al₃(10-11)", "about": "Part of a network of reactions for the thermal atomic layer deposition of Ni2Al3 on itself. The slab was cut from the crystal at rev-vdW-DF2's lattice (a = 4.023, c = 4.895 Å), and is 8.5 Å thick, with its lowest 56% of atoms held and Al outermost. In rev-vdW-DF2 it had the lowest surface energy of 27 endings of 9 low-index faces that aren't polar, each in its smallest cell, at chemical potentials midway between those of the film's equilibria with its two neighbouring solids. In rev-vdW-DF2's tests of this slab with Cl, CO and an adatom, a finer k-mesh than the energies' moved an energy of adsorption by up to 0.01 eV (0.9%), a wider cell (where the site was the same) by 0.01 eV (0.9%), and more held layers by 0.04 eV (2.9%), where the percentages are of those energies' mean size.", "method": "Plane-wave PAW DFT in our DFT code. rev-vdW-DF2 made the structures and vibrations, from starts that learned potentials proposed, and r²SCAN+rVV10, optB88-vdW and RPBE are single points on those structures. optB88-vdW is close kin to rev-vdW-DF2, so their agreement shows little, and RPBE has no dispersion, so it binds large fragments too weakly. A star marks what is adsorbed. Each fragment is alone in its cell on a clean face, where a film that grows is crowded and rough. Energies are electronic, with no zero-point energy unless they say so. The slab is Al60Ni30, with its lowest 50 atoms held, in a cell of 1.21 nm² by 25 Å, with a dipole correction. Its k-mesh is 2×2 shifted for structures and 3×3 for energies, which are extrapolated from a Gaussian smearing of 0.2 eV. Each energy had a search for lower electronic states. rev-vdW-DF2's also tested for a magnet, and the other methods have spin only where it found one. Wavenumbers are with the slab held still, so by the reduced mass the stretch of a bond to one of its atoms is too low, by up to about half where that atom is much the lighter. Reactants and products are each at their lowest found, and apart, from runs that aren't among those timed here. Atoms count as bonded within 1.22 times the sum of their covalent radii plus 0.1 Å, and hollows of different stacking aren't told apart.", "search": "The learned potential PET-MAD began 18 scans and 40 guesses with the bonds half made, and refined the lowest, which it also tried at 24 other places. Another learned potential climbed from 32 copies of the lowest tops. DFT tried 4 of the lowest paths, and a lower one may exist. Moves between sites and conformers are taken to be faster than the step. One calculator jumped between all these structures, which is the likely cause of any warning on its trajectory's energy.", "known_errors": ["Against 15 barriers of small molecules on Ru, Rh, Ir and NiAl, derived from measurements (three are those of functionals that match molecular beams, one of them RPBE), the mean absolute error was 0.41 eV (46% of the mean size) in rev-vdW-DF2, 0.50 (55%) in r²SCAN+rVV10, 0.35 (39%) in optB88-vdW and 0.16 (18%) in RPBE. On average rev-vdW-DF2 put the 7 from the gas 0.56 eV (77%) too low, the 5 splittings on the surface 0.29 eV (31%) too low and the 3 recombinations 0.28 eV (22%) too high. In rev-vdW-DF2, 29 differences between them of over 0.2 eV (0.87 on average) were 58% off, and 86% had the right sign. So rev-vdW-DF2 missed our pass mark (0.2 eV and 25%, with differences under 50% off and 85% right in sign). RPBE met it. Trends between faces are barely tested. No measured case had a halogen, a precursor or a large ligand, or was on Mo or a silicide.", "A random 162 steps were searched again on PET-MAD alone, about three times as hard and from another seed. In rev-vdW-DF2 its top was over 0.1 eV lower (about 14% of a typical barrier) in 24, and that much higher in 11. Only 10 of the lower ones were converged saddles that lead to the products, and those were at most 0.5 eV lower.", "As a test of the program alone, VASP made r²SCAN+rVV10 single points on the same structures for 1099 steps of smaller fragments without spin. Its barriers differed from our DFT code's by a mean 0.004 eV (0.6% of their mean size), and by at most 0.03."], "outcome": "The top is a saddle that was converged on DFT's forces, with a negative curvature along its mode. DFT relaxations from its two sides gave the structures before and after it. Those could stop at 0.05 eV/Å, so either may be a shelf and no true minimum.", "top_above_the_reactants_eV": {"rev-vdW-DF2": 1.13, "r²SCAN+rVV10": 1.24, "optB88-vdW": 1.12, "RPBE": 1.22, "range": "0.12 eV, 10% of their mean size (0.12 eV without RPBE)"}, "reaction_energy_eV": {"rev-vdW-DF2": -0.05, "r²SCAN+rVV10": -0.1, "optB88-vdW": -0.13, "RPBE": 0.1, "range": "0.23 eV, of values near zero (0.08 eV without RPBE)", "signs": "differ, but only by RPBE's"}, "rates": {"about": "By transition-state theory, at kT/h over the highest in free energy of the top and the two sides, with no tunnelling, diffusion or count of equivalent paths. Where two fragments meet, a constant is per site, and is to be multiplied by both coverages. The adsorbate's atoms vibrate harmonically on a rigid slab, with imaginary modes and those under 50 cm⁻¹ raised to that, which understates the entropy of what is loosely bound.", "°C": [200, 300, 400], "forward": {"rev-vdW-DF2_zero_point_change_to_the_top_eV": -0.18, "rev-vdW-DF2_prefactor_over_the_top_at_300_°C_per_s": "2.4e+12", "log10_rate_constant_per_s": {"rev-vdW-DF2": [2.3, 4.1, 5.4], "r²SCAN+rVV10": [1.0, 3.1, 4.5], "optB88-vdW": [2.3, 4.1, 5.4], "RPBE": [1.3, 3.2, 4.6], "range": [1.3, 1.0, 0.9], "range_without_RPBE": [1.3, 1.0, 0.9]}}, "backward": {"rev-vdW-DF2_zero_point_change_to_the_top_eV": -0.05, "rev-vdW-DF2_prefactor_over_the_top_at_300_°C_per_s": "8.8e+12", "log10_rate_constant_per_s": {"rev-vdW-DF2": [0.9, 3.0, 4.5], "r²SCAN+rVV10": [-0.8, 1.6, 3.3], "optB88-vdW": [0.1, 2.4, 4.0], "RPBE": [1.5, 3.5, 5.0], "range": [2.3, 1.9, 1.7], "range_without_RPBE": [1.7, 1.4, 1.2]}}}, "in_rev-vdW-DF2": {"apart": {"CH3CC*": "C to 3 Al; C to 2 Al", "CH2CC*": "C to 3 Al; C to 2 Al; C to 1 Al", "H*": "H to 1 Al"}, "along_the_path": {"before": {"eV_against_the_top_on_the_structures_mesh": -1.16, "parting_C3–H6_Å": 1.1, "bonded": "C to 3 Al; C to 2 Al"}, "top": {"eV_against_the_top_on_the_structures_mesh": 0.0, "parting_C3–H6_Å": 1.62, "bonded": "C to 4 Al; C to 2 Al; H to 1 Al"}, "after": {"eV_against_the_top_on_the_structures_mesh": -0.83, "parting_C3–H6_Å": 3.27, "bonded": "C to 4 Al; C to 2 Al; H to 1 Al"}}, "at_the_top": {"bonds_to_the_slab_Å": {"C1–Al(s)": [1.96, 2.05, 2.12, 2.45], "C2–Al(s)": [1.98, 2.37], "H6–Al(s)": [1.83]}, "own_bonds_Å": {"C1–C2": 1.45, "C2–C3": 1.41, "C3–H4": 1.1, "C3–H5": 1.09}, "bader_charge_e": -3.1, "bader_charges_e": {"C1": -1.89, "C2": -0.76, "C3": -0.07, "H4": 0.02, "H5": 0.03, "H6": -0.43}, "work_function_eV": {"clean": 3.87, "with_it": 4.06}, "largest_move_of_a_slab_atom_Å": 0.47, "wavenumbers_cm-1": "1186i 153 224 310 343 393 463 513 555 852 905 972 1048 1175 1330 1424 2965 3069", "structure_Å": "C1 0.00 0.00 0.95; C2 1.07 0.66 1.66; C3 2.03 0.18 2.57; H4 1.88 -0.80 3.05; H5 2.56 0.91 3.19; H6 3.44 -0.08 1.81; Al(s) -1.44 1.08 -0.04; Al(s) 1.65 -0.76 -0.15; Al(s) 1.20 2.00 0.21; Al(s) -0.89 -1.54 0.13; Al(s) 4.39 -0.18 0.25"}}, "run_times": ["a search for a fragment's poses with the learned potential PET-MAD (96 atoms): 495 s on 16 vCPUs (AMD EPYC).", "a search for a step's saddles with the learned potential PET-MAD (96 atoms): 1,143 s on 16 vCPUs (AMD EPYC).", "rev-vdW-DF2 search for a saddle and its ends in our DFT code, with the learned potential PET-MAD choosing the steps, 2 runs (96 atoms): 1,077 to 1,602 s each on 16 vCPUs (Intel Xeon).", "rev-vdW-DF2 relaxation of a slab in our DFT code (90 atoms): 31 s on 16 vCPUs (AMD EPYC).", "rev-vdW-DF2 single point on a slab in our DFT code, with a search for lower electronic states, 3 runs (90 to 96 atoms): 43 to 650 s each on 16 vCPUs (Intel Xeon).", "r²SCAN+rVV10 single point on a slab in our DFT code, with a search for lower electronic states, 2 runs (90 to 96 atoms): 135 to 145 s each on 16 vCPUs (AMD EPYC).", "optB88-vdW single point on a slab in our DFT code, with a search for lower electronic states, 2 runs (90 to 96 atoms): 32 to 52 s each on 16 vCPUs (AMD EPYC).", "RPBE single point on a slab in our DFT code, with a search for lower electronic states, 2 runs (90 to 96 atoms): 42 to 61 s each on 16 vCPUs (AMD EPYC).", "searches for saddles and their ends with a learned potential, and not DFT (96 atoms): 23 s on one shared H100.", "rev-vdW-DF2 force constants of an adsorbate by finite differences in our DFT code (96 atoms): 929 s on 16 vCPUs (Intel Xeon)."]}